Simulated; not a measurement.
{"formula": "TiPd2", "space_group": "I4/mmm", "property": "phonon-limited electrical resistivity", "method": {"name": "An attempt at harmonic phonons and their coupling to the electrons by linear response in r²SCAN, without spin–orbit coupling", "program": "dft", "known_error": "In our tests, several metals that have been made had an imaginary phonon in PBEsol, and of the 48 that didn't, three had one in r²SCAN."}, "structure": {"cell": {"a": 3.244, "c": 8.681}, "sites": [["Ti", "2a", 0, 0, 0], ["Pd", "4e", 0, 0, 0.3429]], "relaxed_in": "r²SCAN", "starting_structure": "a calculated one from the Materials Project"}, "values": {"resistivity_300K_microohm_cm": null}, "ground_state": {"method": "r²SCAN", "program": "dft", "energy_above_hull_meV_per_atom": 0, "magnetic_order": "none"}, "notes_on_the_results": {"notes": ["No value is given. In r²SCAN it has an imaginary harmonic phonon, of 1.7i meV at q = (0.5, 0.5, 0) in the reciprocal axes of the cell that is given, which is small enough to be an error of the meshes or the functional. In that phonon, Pd has 88% of the atoms' mean square displacement and Ti 12%. That displacement is 100% in the plane of a and b. Of the mean square motion between Pd and its nearest neighbours (Ti and Pd), 2% is along the bonds and the rest across them. There were 2 runs, in which the phonons' mesh, the k-points and the Fermi surface's mesh stood for supercells of the following widths. At 13, 38 and 101 Å, a calculated phonon was imaginary, at 1.6i meV. At 13, 51 and 101 Å, a calculated phonon was imaginary, at 1.7i meV."]}, "run_times": {"this_property": ["r²SCAN single point (3 atoms, 200 k-points): 5 s on 4 vCPUs (AMD EPYC).", "r²SCAN relaxation (3 atoms, 864 k-points, 3 steps): 7 s on 4 vCPUs (AMD EPYC).", "r²SCAN relaxation (3 atoms, 4,608 k-points, 2 steps): 6 s on 16 vCPUs (AMD EPYC).", "r²SCAN DFPT electron–phonon coupling with its ground state, Boltzmann resistivity and Eliashberg equations, completed despite an imaginary phonon (3 atoms, 864 k-points, 32-point q-mesh, 16,384-point fine k- and q-mesh): 20 min on 16 vCPUs (AMD EPYC).", "r²SCAN DFPT electron–phonon coupling with its ground state, Boltzmann resistivity and Eliashberg equations, completed despite an imaginary phonon (3 atoms, 2,048 k-points, 32-point q-mesh, 16,384-point fine k- and q-mesh): 7.5 min on 60 vCPUs (AMD EPYC).", "Together these used 13 vCPU-hours."]}}